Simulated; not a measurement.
{"material": "amorphous Si₆₇Ti₁₅Al₁₀P₈ oxide", "family": "silicate glasses and oxynitrides", "design": {"base": "Si", "second": "Al", "second_percent": 10, "third": "Ti", "third_percent": 15, "fourth": "P", "fourth_percent": 8, "nitrogen": 0}, "nominal_atomic_percent": {"Al": 3.34, "O": 66.56, "P": 2.68, "Si": 22.41, "Ti": 5.02}, "method": "The learned potential PET-MAD-S 1.6 cooled 6 melts of about 100 atoms (starting temperature 3800 to 4400 K) at 83 to 98 K/ps, with its pressure corrected to DFT's, to 45% of their starting temperature, and then to 300 K in a few ps. r²SCAN+rVV10 then relaxed each glass's atoms and volume at 0 K. Springs kept the hot anions from pairing. So fast a quench leaves more disorder than a real glass has, and the composition may really crystallise or unmix. VASP then calculated the cells in r²SCAN+rVV10 at one k-point, without spin. A cell counts as relaxed if no force is over 0.15 eV/Å. A learned potential proposes how the ions follow a strain or a field, and directions in which it slides are pinned. That can leave one cell's modulus a fifth too high. The moduli are Voigt's averages, an upper bound. Neighbours are counted within 1.32 times the cation's usual distance to its three nearest anions, and their means are over the cations. The mean bond length averages each kind of bond's median. The formation energy is from the elements' crystals and molecules, whose runs had their own cutoff and k-meshes, with no correction. The electrons' responses are plain r²SCAN's. The spectrum is of independent electrons on a finer mesh, with the empty bands raised by HSE06's shift. Tauc's line is fitted where α is 30,000 to 100,000 per cm, and no gap is given where it ends well below the cells' lowest transitions. The index is at 633 nm, from ε∞ in a finite field, with that spectrum's dispersion.", "check_against_measurements": {"summary": "Against measurements on dense films and bulk glasses of oxides and oxynitrides, this method's mean error, and its root-mean-square error in a change, were: density 1% low and 5% (45 cases); Young's modulus 18% low and 21% (29 cases); index 1% high and 3% (34 cases); dielectric constant κ 3% low and 37% (76 cases); Tauc gap 13% low and 23% (31 cases, and 1 with no value). Over amorphous materials of all sorts, they were 1% high and 2% for 50 bond lengths, and 1% high and 13% for 53 coordination numbers. No formation energy or thermal conductivity was compared.", "properties": {"density": {"bar": "met", "least_change_taken_as_resolved": "12%"}, "Young's modulus": {"bar": "missed, with an error in a change of 21% (23% among films), against a bar of 11% and 64% for predicting no change", "least_change_taken_as_resolved": "26%"}, "refractive index": {"bar": "missed, with an error in a change of 4.1% among films, against a bar of 3.5% and 19% for predicting no change", "least_change_taken_as_resolved": "7%"}, "dielectric constant κ": {"bar": "missed, with an error in a change of 37% (45% among films), against a bar of 15% and 90% for predicting no change", "least_change_taken_as_resolved": "57%"}, "Tauc gap": {"bar": "missed, with an error in a change of 23%, against a bar of 9% and 39% for predicting no change", "least_change_taken_as_resolved": "26%"}, "mean bond length": {"bar": "missed, with an error in a change of 2.7% among films, against a bar of 2% and 22% for predicting no change", "least_change_taken_as_resolved": "4%"}, "mean coordination number": {"bar": "missed, with an error in a change of 13% (15% among films), against a bar of 10% and 69% for predicting no change", "least_change_taken_as_resolved": "17%"}}}, "density_g_per_cm3": {"mean": 2.437, "standard_error": 0.048, "cells": 6}, "youngs_modulus_gpa": {"mean": 65.497, "standard_error": 4.094, "cells": 6}, "refractive_index": {"mean": 1.583, "standard_error": 0.017, "cells": 4}, "static_dielectric_constant": {"mean": 5.321, "standard_error": 0.195, "cells": 4}, "tauc_gap_ev": {"mean": 4.716, "standard_error": 0.145, "cells": 4}, "mean_coordination": {"mean": 4.095, "standard_error": 0.024, "cells": 6}, "mean_bond_length_angstrom": {"mean": 1.662, "standard_error": 0.002, "cells": 6}, "formation_energy_ev_per_atom": {"mean": -2.961, "standard_error": 0.009, "cells": 6}, "reuss_lower_bound_on_youngs_modulus_gpa": 51.09, "neighbours": {"Al": {"O": {"number": 4.0, "median_distance_angstrom": 1.753}}, "O": {"Al": {"number": 0.201, "median_distance_angstrom": 1.753}, "P": {"number": 0.161, "median_distance_angstrom": 1.534}, "Si": {"number": 1.349, "median_distance_angstrom": 1.618}, "Ti": {"number": 0.347, "median_distance_angstrom": 1.84}}, "P": {"O": {"number": 4.0, "median_distance_angstrom": 1.534}}, "Si": {"O": {"number": 4.007, "median_distance_angstrom": 1.618}}, "Ti": {"O": {"number": 4.6, "median_distance_angstrom": 1.84}}}, "spectrum": {"note": "Near and below the gap it includes the defect states that so fast a quench leaves.", "photon_energy_ev": [3.7, 4.2, 4.7, 5.2, 5.7, 6.2, 6.7, 7.2, 7.7], "epsilon_2": [0.0, 0.002, 0.062, 0.146, 0.535, 0.852, 0.958, 0.969, 0.937]}, "notes_on_the_results": {"remarks": ["HSE06's highest filled and lowest empty levels at Γ, which may be a defect's, lie 3.81, 4.65, 3.89, 4.45 eV apart in the cells. It puts the six levels on each side of the gap 1.33 eV further apart, on average, than r²SCAN does.", "Tauc's line is fitted to the cells' mean r²SCAN spectrum of independent electrons, raised by that much, where α is 30,000 to 100,000 cm⁻¹. α first reaches 10,000 cm⁻¹ at 5.05 eV and 100,000 cm⁻¹ at 5.85 eV.", "The cells' own indices are 1.619, 1.603, 1.551, 1.556, and those cells' mean density is 2.465 g/cm³."]}, "run_times": ["melt and quench on the learned potential PET-MAD-S 1.6 (with VASP's single points, to correct its pressure), 6 runs (99 to 101 atoms): 2,889 to 9,259 s each on 4 vCPUs (AMD EPYC, Intel Xeon).", "r²SCAN+rVV10 relaxation in VASP, 6 runs (99 to 101 atoms): 201 to 1,066 s each on 16 vCPUs (AMD EPYC, Intel Xeon).", "r²SCAN response to a field in VASP, 4 runs (99 to 101 atoms): 1,484 to 2,214 s each on 16 vCPUs (AMD EPYC).", "r²SCAN response to a field in VASP (again, by damped steps, as the Born charges had missed their sum rule), 3 runs (99 atoms): 1,552 to 1,980 s each on 16 vCPUs (AMD EPYC, Intel Xeon).", "r²SCAN+rVV10 force constants in VASP, 4 runs (99 to 101 atoms): 757 to 1,051 s each on 16 vCPUs (AMD EPYC, Intel Xeon).", "r²SCAN+rVV10 elastic constants in VASP, 6 runs (99 to 101 atoms): 971 to 1,372 s each on 16 vCPUs (AMD EPYC, Intel Xeon).", "HSE06 levels in VASP, 4 runs (99 to 101 atoms): 156 to 265 s each on 16 vCPUs (AMD EPYC, Intel Xeon).", "r²SCAN optical spectrum in VASP, 4 runs (99 to 101 atoms): 473 to 826 s each on 16 vCPUs (AMD EPYC, Intel Xeon)."]}